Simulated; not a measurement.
{"formula": "Hf2Co3Ru", "space_group": "R-3m", "property": "magnetocrystalline anisotropy and orbital moments", "method": {"name": "r²SCAN with spin–orbit coupling, in the projected form, by second variation, summed by tetrahedra, without the spins' canting", "program": "dft", "known_error": "On 20 ferromagnetic metals in our tests, given their measured structures and orders, it had the measured easy direction for 16 and the anisotropy constant within a factor of two for 10, but another order can reverse its sign. r²SCAN has no unique form for spins that can tilt. On 60 random magnets with small cells, in the DFT code but with smearing, older PAW data and coarser k-meshes, the spin–orbit part in its multicollinear form, which we trust less, differed from the projected form's by a median of 21%, and had the other sign for 6."}, "notes": ["The anisotropy field is 2K/M, the magnetic hardness is √(K/μ₀M²), and the bound on the energy product is for a coercivity as large as that field.", "With so heavy an element, second variation can be a third off a self-consistent result.", "The anisotropy is for 0 K, and includes the dipolar energy. We haven't tested the orbital moments against measurements.", "The remaining notes are on the crystal's structure and ground state.", "r²SCAN puts the magnetic metals Cr, Fe and Co too low in energy beside many of their compounds, so one that has been made can seem unstable, most of all where that element is among its competing phases.", "r²SCAN can give a metal moments that are too large, or that the real one lacks, and can choose the wrong order."], "structure": {"cell": {"a": 4.888, "c": 12.524}, "sites": [["Hf", "6c", 0, 0, 0.3773], ["Ru", "3a", 0, 0, 0], ["Co", "9d", 0.5, 0, 0.5]], "relaxed_in": "r²SCAN", "starting_structure": "a guess, made by putting other elements into a known structure and scaling its cell"}, "values": {"anisotropy_constant_MJ_per_m3": 0.52, "anisotropy_energy_meV_per_magnetic_atom": 0.094, "easy_axis": "c", "direction_is_clear_of_the_k_point_error": true, "anisotropy_field_T": 2.3, "magnetic_hardness_parameter": 1.44, "bound_on_the_energy_product_kJ_per_m3": 63, "spin_magnetisation_T": 0.56, "orbital_moments_μB": {"spins along c": {"Hf": -0.029, "Ru": 0.048, "Co": 0.09}, "spins along a": {"Hf": -0.032, "Ru": 0.028, "Co": 0.106}}}, "ground_state": {"method": "r²SCAN", "program": "dft", "energy_above_hull_meV_per_atom": 123, "magnetic_order": "ferromagnetic"}, "notes_on_the_results": {"notes": ["Spin–orbit coupling is added to the collinear state by second variation. In r²SCAN the spin moments within atomic spheres are Hf −0.23, Ru 0.56, Co 1.56 μB. The magnetic atoms are taken to be those of Co.", "The easy axis is c. Spins at right angles to it, along a, cost 0.094 meV per magnetic atom more, so K = 0.52 MJ/m³, to within about 0.07 from the k-points and how they are summed.", "In meV per magnetic atom, the energy along a less that along c is made of +0.094 from spin–orbit coupling in second variation with smearing, +0.015 from removing the smearing and −0.016 from the dipolar fields between the atoms (without a sample's shape). Half the change in each element's spin–orbit energy is Hf +0.128, Ru −0.029, Co −0.027. That splits what two elements cause together equally between them, and would add up to the first part if second order were exact.", "Orbital moments are means over a site's atoms, projected on orthogonalised (Löwdin) atomic orbitals, in second variation, and positive where parallel to the atom's spin.", "The dipolar part is summed over the spin density of the run without spin–orbit coupling. It leaves out each atom's field on itself, taking an atom to be all the points that lie nearest to it.", "In its projected form, r²SCAN sees the spin density only along the direction that is being tested, so a tilt of the spins away from that direction has no exchange field. Symmetry lets the spins cant when they lie along some of these directions. The projected form leaves out the energy of that canting, which can exceed the whole anisotropy, and reverse its sign.", "The finest k-mesh has 3,456 points. The directions' energies are summed on it by tetrahedra, which have no smearing but converge more slowly with the k-mesh. The density, the spin and orbital moments and the elements' shares have a Gaussian smearing of 0.1 eV. The PAW data and the cutoff, of 561 eV, are the defaults of the DFT code."]}, "run_times": {"this_property": ["r²SCAN single point (6 atoms, 432 k-points, spin-polarised): 19 s on 4 vCPUs (Intel Xeon).", "NumPy and SciPy, dipolar sum over the spin density: 3 s on 4 vCPUs (Intel Xeon).", "r²SCAN single point with force-theorem magnetic anisotropy, continued from the converged state (6 atoms, 432 k-points, 3,456-point k-mesh for the non-self-consistent bands, spin-polarised): 2.4 min on 4 vCPUs (Intel Xeon).", "Together these used 11 vCPU-minutes."]}}